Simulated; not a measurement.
{"formula": "Y5CoAg2", "space_group": "Pbam", "property": "optical response and colour of a metal", "method": {"name": "r²SCAN", "program": "dft", "known_error": "In our tests on 21 metals, its reflectance near 633 nm missed the measured one by 4 percentage points in the median, but by 19 to 28 in copper, TiN and AuAl₂, and in an earlier test by 38 in VN."}, "notes": ["The spectrum is that of independent particles, without local fields or spin–orbit coupling. The free electrons' damping isn't calculated, but taken as 0.1 eV. The transitions between bands are smeared by 0.1 eV, and their lifetimes, which would smooth peaks and dips, are left out.", "A reflectance is a flat surface's at normal incidence, and the colour is that of its mirror reflection in daylight. They and ε are means over polarisations. The film is free-standing and has that mean ε, and the sunlight is AM1.5G. The sphere is far smaller than the wavelength, and a value for a range is a mean over photon energy.", "r²SCAN puts the filled d bands of Ag too high, so any transitions from them begin too low, in a true metal by some tenths of an eV.", "The lowest plasmon is taken as the first energy at which ε₁ rises through zero with an ε₂ under 2, or under 5 if that zero is sharp. The strongest peak of energy loss can lie far higher. Over 8 eV ε₁ often grazes zero, so the plasmon can be many eV wide, and another zero could have counted. Its energy hasn't been tested against measurement.", "The remaining notes are on the crystal's structure and ground state.", "r²SCAN puts the magnetic metals Cr, Fe and Co too low in energy beside many of their compounds, so one that has been made can seem unstable, most of all where that element is among its competing phases."], "structure": {"cell": {"a": 8.814, "b": 11.731, "c": 4.022}, "sites": [["Y", "2a", 0, 0, 0], ["Y", "4g", 0.149, 0.3086, 0], ["Y", "4h", 0.1745, 0.5772, 0.5], ["Co", "2c", 0, 0.5, 0], ["Ag", "4h", 0.0638, 0.8242, 0.5]], "relaxed_in": "r²SCAN", "starting_structure": "a calculated one from the Alexandria database"}, "values": {"unscreened_plasma_energy_of_free_electrons_eV": 2.1, "least_unscreened_plasma_energy_over_polarisations_eV": 1.52, "polarisation_of_plasmon_and_onset": "along c", "lowest_plasmon_eV": 11.97, "interband_onset_eV": null, "reflectance_percent": {"450 nm": 53, "550 nm": 56, "633 nm": 56, "650 nm": 56}, "permittivity_at_633_nm": {"ε1": -4.0, "ε2": 17}, "interband_ε2": {"0.5 eV": 75, "0.75 eV": 53, "1 eV": 35, "1.25 eV": 24, "1.5 eV": 24, "2 eV": 16, "3 eV": 8.2, "5 eV": 4.0}, "plasmonic_quality_−ε1/ε2_at_633_nm": 0.24, "colour_CIELAB": {"L*": 79, "a*": -1, "b*": 3, "C*": 3}, "sunlight_absorbed_by_an_opaque_piece_percent": 41, "daylight_through_a_10_nm_film_percent": 30, "width_of_hyperbolic_range_eV": 0.0, "absorption_of_a_small_sphere_in_water_um2_per_um3": {"400 to 700 nm": 23, "700 to 1350 nm": 6.0}, "mean_interband_ε2_from_800_to_2500_nm": 39}, "ground_state": {"method": "r²SCAN", "program": "dft", "energy_above_hull_meV_per_atom": 40, "magnetic_order": "none"}, "notes_on_the_results": {"notes": ["The free electrons' plasma energy is 2.10 eV (1.6 along a, 1.5 along b and 2.9 along c). The plasmon is given for light polarised along c, where the crystal conducts best. That polarisation's ε₁ first rises through zero at 5.26 eV, but with an ε₂ of 4.1 that is too damped to count as a plasmon. With such a loss a zero counts only if its width is under a fifth of its energy, and this one's width is 2.68 eV. The lowest zero that is sharp, or has little loss, is the plasmon at 11.97 eV.", "Up to 8 eV, the mean ε₂ of the transitions between bands has a local peak of 5.2 at 6.0 eV. For light polarised along c, the ε₂ of the transitions between bands is already over 1 at 0.3 eV, the lowest energy that is looked at, so no onset is given. A clear window, in which it stays under 1 just above the plasmon, is looked for only where the plasmon lies under 5 eV.", "At 633 nm, by axis, ε is 0.56 + 14i along a, −6.5 + 18i along b and −6.1 + 18i along c. Depending on the polarisation, it reflects 48% along a, 60% along b and 59% along c, a contrast of 12 points.", "Between 0.5 and 5 eV, a small sphere of it in water absorbs with its most prominent peak at 4.72 eV, where its cross-section for each volume is 89 μm² per μm³ and ε is −2.0 + 4.3i for the polarisation that absorbs most. The sphere's plasmon needs ε₁ near −3.5 and a small ε₂.", "From 4.98 eV to 6.33 eV, ε₁ is negative for one polarisation and positive for another, and that is the widest of several such stretches. But to count as hyperbolic it has to be larger in size than ε₂ in both, and no such range is 0.05 eV wide. Within that stretch it comes nearest at 6.04 eV, where ε is 1.2 + 5.5i along a, −1.1 + 5.1i along b and −0.30 + 5.1i along c."]}, "run_times": {"this_property": ["r²SCAN single point with independent-particle optics (16 atoms, 144 k-points, 72-point k-mesh for the optics, 287 bands, k·p interpolation between the k-points): 3.0 min on 4 vCPUs (AMD EPYC)."]}}